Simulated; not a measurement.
{"formula": "IrPdBi6", "space_group": "R-3", "property": "orbital make-up of the electronic states", "method": {"name": "r²SCAN+rVV10, with Löwdin's projections of the states", "program": "our DFT code", "known_error": "In our tests on 61 crystals, our DFT code and VASP agreed within 0.05 eV on a centre and 1 point on a share nine times in ten, but another choice of orbitals often changes a share by 10 to 60% of itself, and typically moves a centre by 0.1 eV, or by 0.3 for an early metal's d and 0.7 for a metal's p."}, "notes": ["Our DFT code projects the states on free atoms' orbitals, made orthogonal by Löwdin's method, and our own script averages over energy, so counts and shares are approximate.", "A shell's centre is the mean energy of the middle 80% of its filled states, over all its element's atoms, and its marks are the means around their 10% and 90% points. Its count includes its share of the bonds, so a formally empty shell has one too.", "Energies are from the Fermi level, and states are counted down to −12 eV, or −17 for Bi 6s and Bi 6p. A shell may have gaps between its marks, so its centre is a mean and needn't be a level. Weight in a distant band can pull a mark far out, and the centre too.", "Densities of states are of both spins, and are converged to about 5%, except beside narrow peaks and in dips. Those at the Fermi level are averaged over about 0.1 eV, so beside a steep edge they take in its tail.", "The rest of the states lies in shells that aren't named, such as most elements' outer s, or in no orbital, as between the atoms. Most metals' empty p shells aren't projected on, so their neighbours' counts and shares take in part of that weight.", "These states are calculated without spin–orbit coupling, which would split Bi 6p and Ir 5d."], "values": {"filled_shells": {"Ir 5d": {"electrons_per_atom": 8.2, "centre_eV": -2.6, "lower_mark_eV": -4.4, "upper_mark_eV": -1.0}, "Pd 4d": {"electrons_per_atom": 9.3, "centre_eV": -3.23, "lower_mark_eV": -4.5, "upper_mark_eV": -2.0}, "Bi 6s": {"electrons_per_atom": 1.9, "centre_eV": -10.9, "lower_mark_eV": -12.5, "upper_mark_eV": -6.3}, "Bi 6p": {"electrons_per_atom": 3.1, "centre_eV": -2.86, "lower_mark_eV": -6.3, "upper_mark_eV": -0.6}}, "states_at_the_fermi_level_per_eV_per_atom": 0.51, "mean_states_per_eV_per_atom_in_ranges_from_the_fermi_level": {"−1.5 to 0 eV": 0.66, "−0.3 to 0 eV": 0.59, "0 to 0.3 eV": 0.5, "0 to 1.5 eV": 0.48}, "shares_at_the_fermi_level_percent": {"Bi 6p": 75, "Ir 5d": 11, "Bi 6s": 5, "Pd 4d": 3, "the rest": 5}, "states_at_the_fermi_level_per_eV_per_atom_of_its_element": {"Ir 5d": 0.45, "Pd 4d": 0.13, "Bi 6s": 0.035, "Bi 6p": 0.51}}, "structure": {"cell": {"a": 6.671, "c": 17.061}, "sites": [["Ir", "3a", 0, 0, 0], ["Pd", "3b", 0, 0, 0.5], ["Bi", "18f", 0.0231, 0.3077, 0.7562]], "relaxed_in": "r²SCAN+rVV10", "starting_structure": "a calculated one from the Alexandria database"}, "ground_state": {"method": "r²SCAN+rVV10", "program": "our DFT code", "energy_above_hull_meV_per_atom": 115, "magnetic_order": "none"}, "notes_on_the_results": {"notes": ["Within 1.5 eV of the Fermi level the density of states, per eV and atom and averaged over about 0.1 eV, is highest (0.93) at −1.40 eV. Within 1.5 eV of the Fermi level it is lowest (0.40) at +1.25 eV.", "The remaining notes are on the crystal's structure and ground state.", "Spin–orbit coupling takes the ground state's density of states at the Fermi level from 0.51 to 0.64 per eV per atom."]}, "run_times": {"this_property": ["Our DFT code, r²SCAN+rVV10 single point with density of states (8 atoms, 7×7×7 k-mesh, 12×12×12 k-mesh for the density of states): 45 s on 16 vCPUs (Intel Xeon)."]}}